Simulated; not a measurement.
{"formula": "LaMg3Zn3", "space_group": "P6_3/m", "property": "orbital make-up of the electronic states", "method": {"name": "r²SCAN, with Löwdin's projections of the states", "program": "our DFT code", "known_error": "In our tests on 61 crystals, our DFT code and VASP agreed within 0.05 eV on a centre and 1 point on a share nine times in ten, but another choice of orbitals often changes a share by 10 to 60% of itself, and typically moves a centre by 0.1 eV, or by 0.3 for an early metal's d and 0.7 for a metal's p."}, "notes": ["Our DFT code projects the states on free atoms' orbitals, made orthogonal by Löwdin's method, and our own script averages over energy, so counts and shares are approximate.", "A shell's centre is the mean energy of the middle 80% of its filled states, over all its element's atoms, and its marks are the means around their 10% and 90% points. Its count includes its share of the bonds, so a formally empty shell has one too.", "In our tests against measurement (in arXiv:1505.05245 and arXiv:2007.11150), r²SCAN put the d states of Zn and Cd 1.6 to 3.2 eV too high.", "Energies are from the Fermi level, and states are counted down to −12 eV, or −17 for La 5d and Zn 3d. A shell may have gaps between its marks, so its centre is a mean and needn't be a level. Weight in a distant band can pull a mark far out, and the centre too.", "Densities of states are of both spins, and are converged to about 5%, except beside narrow peaks and in dips. Those at the Fermi level are averaged over about 0.1 eV, so beside a steep edge they take in its tail.", "The d shell of La is wide enough to take in part of the neighbours' states, so its weight in the filled states and at the Fermi level can be too high.", "The f shell of La is empty in the free atom, so its count is mixed in from other states, and its weight in the filled states and at the Fermi level depends much on the projection."], "caution": "Some of these results are doubtful; see the notes after them.", "structure": {"cell": {"a": 8.649, "c": 4.658}, "sites": [["La", "2c", "1/3", "2/3", 0.25], ["Mg", "6h", 0.2592, 0.0322, 0.25], ["Zn", "6h", 0.4673, 0.3973, 0.25]], "relaxed_in": "r²SCAN", "starting_structure": "a calculated one from the Alexandria database"}, "values": {"filled_shells": {"La 5d": {"electrons_per_atom": 3.4, "centre_eV": -2.13, "lower_mark_eV": -5.4, "upper_mark_eV": -0.3}, "La 4f": {"electrons_per_atom": 0.2, "centre_eV": -1.29, "lower_mark_eV": -4.7, "upper_mark_eV": -0.1}, "Zn 3d": {"electrons_per_atom": 10.0, "centre_eV": -7.54, "lower_mark_eV": -7.8, "upper_mark_eV": -7.3}}, "states_at_the_fermi_level_per_eV_per_atom": 0.56, "mean_states_per_eV_per_atom_in_ranges_from_the_fermi_level": {"−1.5 to 0 eV": 0.45, "−0.3 to 0 eV": 0.49, "0 to 0.3 eV": 0.46, "0 to 1.5 eV": 0.52}, "shares_at_the_fermi_level_percent": {"La 5d": 32, "La 4f": 4, "Zn 3d": 1, "the rest": 63}, "states_at_the_fermi_level_per_eV_per_atom_of_its_element": {"La 5d": 1.26, "La 4f": 0.15, "Zn 3d": 0.009}}, "ground_state": {"method": "r²SCAN", "program": "our DFT code", "energy_above_hull_meV_per_atom": 94, "magnetic_order": "none"}, "notes_on_the_results": {"notes": ["Within 1.5 eV of the Fermi level the density of states, per eV and atom and averaged over about 0.1 eV, is highest (0.82) at +1.45 eV. Within 1.5 eV of the Fermi level it is lowest (0.31) at −0.55 eV.", "The rest of the states lies in shells that aren't named, such as most elements' outer s, or in no orbital, as between the atoms. At the Fermi level it is so large that the named shells are a poor description. Most metals' empty p shells aren't projected on, so their neighbours' counts and shares take in part of that weight."]}, "run_times": {"this_property": ["Our DFT code, r²SCAN single point with density of states (14 atoms, 200 k-points, 1,134-point k-mesh for the density of states): 21 s on 16 vCPUs (AMD EPYC)."]}}